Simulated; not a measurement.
{"formula": "La6MgRu2", "space_group": "C2/m", "property": "orbital make-up of the electronic states", "method": {"name": "r²SCAN, with Löwdin's projections of the states", "program": "our DFT code", "known_error": "In our tests on 61 crystals, our DFT code and VASP agreed within 0.05 eV on a centre and 1 point on a share nine times in ten, but another choice of orbitals often changes a share by 10 to 60% of itself, and typically moves a centre by 0.1 eV, or by 0.3 for an early metal's d and 0.7 for a metal's p."}, "notes": ["Our DFT code projects the states on free atoms' orbitals, made orthogonal by Löwdin's method, and our own script averages over energy, so counts and shares are approximate.", "A shell's centre is the mean energy of the middle 80% of its filled states, over all its element's atoms, and its marks are the means around their 10% and 90% points. Its count includes its share of the bonds, so a formally empty shell has one too.", "Energies are from the Fermi level, and states are counted down to −12 eV, or −17 for La 5d. A shell may have gaps between its marks, so its centre is a mean and needn't be a level. Weight in a distant band can pull a mark far out, and the centre too.", "Densities of states are of both spins, and are converged to about 5%, except beside narrow peaks and in dips. Those at the Fermi level are averaged over about 0.1 eV, so beside a steep edge they take in its tail.", "The rest of the states lies in shells that aren't named, such as most elements' outer s, or in no orbital, as between the atoms. Most metals' empty p shells aren't projected on, so their neighbours' counts and shares take in part of that weight.", "The d shell of La is wide enough to take in part of the neighbours' states, so its weight in the filled states and at the Fermi level can be too high.", "The f shell of La is empty in the free atom, so its count is mixed in from other states, and its weight in the filled states and at the Fermi level depends much on the projection."], "structure": {"cell": {"a": 10.729, "b": 5.375, "c": 9.436, "beta": 101.67}, "sites": [["La", "4i", 0.0384, 0, 0.3569], ["La", "4i", 0.2979, 0, 0.6608], ["La", "4i", 0.3415, 0, 0.1365], ["Mg", "2a", 0, 0, 0], ["Ru", "4i", 0.3828, 0, 0.3976]], "relaxed_in": "r²SCAN", "starting_structure": "a calculated one from the Alexandria database"}, "values": {"filled_shells": {"La 5d": {"electrons_per_atom": 2.4, "centre_eV": -1.48, "lower_mark_eV": -2.9, "upper_mark_eV": -0.3}, "La 4f": {"electrons_per_atom": 0.2, "centre_eV": -1.46, "lower_mark_eV": -2.7, "upper_mark_eV": -0.3}, "Ru 4d": {"electrons_per_atom": 7.2, "centre_eV": -2.14, "lower_mark_eV": -3.0, "upper_mark_eV": -1.0}}, "states_at_the_fermi_level_per_eV_per_atom": 0.61, "mean_states_per_eV_per_atom_in_ranges_from_the_fermi_level": {"−1.5 to 0 eV": 0.98, "−0.3 to 0 eV": 0.68, "0 to 0.3 eV": 0.71, "0 to 1.5 eV": 0.99}, "shares_at_the_fermi_level_percent": {"La 5d": 63, "Ru 4d": 10, "La 4f": 7, "the rest": 20}, "states_at_the_fermi_level_per_eV_per_atom_of_its_element": {"La 5d": 0.57, "La 4f": 0.066, "Ru 4d": 0.27}}, "ground_state": {"method": "r²SCAN", "program": "our DFT code", "energy_above_hull_meV_per_atom": 29, "magnetic_order": "none"}, "notes_on_the_results": {"notes": ["Within 1.5 eV of the Fermi level the density of states, per eV and atom and averaged over about 0.1 eV, is highest (1.49) at the upper end of that range. Within 1.5 eV of the Fermi level it is lowest (0.61) at the Fermi level."]}, "run_times": {"this_property": ["Our DFT code, r²SCAN single point with density of states (9 atoms, 256 k-points, 1,372-point k-mesh for the density of states): 47 s on 16 vCPUs (AMD EPYC)."]}}